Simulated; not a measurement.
{"formula": "Pb6LaO7Cl", "space_group": "C2/m", "property": "electronic permittivity and Born charges", "method": {"name": "HSE06 perturbation theory, with the ions held, on the structure from r²SCAN+rVV10", "program": "dft", "known_error": "In our tests of HSE06 on 19 crystals without moments, the electronic permittivity was typically 2% from the measured one, and at worst 35% too low."}, "notes": ["The indices and the reflectance, at normal incidence, hold well below the gap and above the vibrations, and the polarisability is by Clausius and Mossotti's relation. A single permittivity is a mean over directions, and the single index and the reflectance follow from the mean electronic permittivity. The principal indices are listed lowest first, and the birefringence is their spread.", "Tensors have x along a and y in the plane of a and b, and a Born tensor is that of the atom at its site's listed position, with a row for each direction of the field. An element's sites are numbered in the structure's order.", "The structure's stability wasn't tested in HSE06.", "The values leave out spin–orbit coupling.", "The remaining notes are on the crystal's structure and ground state.", "The gap in r²SCAN+rVV10 is typically 20 to 30% too narrow, by our tests."], "caution": "Some of these results are doubtful; see the notes after them.", "values": {"electronic_permittivity": 5.1, "refractive_index": 2.26, "principal_refractive_indices": [2.227, 2.242, 2.307], "birefringence": 0.08, "reflectance_below_the_gap": 0.149, "electronic_polarisability_Å3_per_formula_unit": 42.3, "electronic_permittivity_tensor": [[4.97, 0, -0.03], [0, 5.32, 0], [-0.03, 0, 5.01]], "born_charges_e": [{"site": "Pb1", "mean": 3.15, "tensor": [[3.06, 0, 0.01], [0, 3.96, 0], [0.3, 0, 2.43]]}, {"site": "Pb2", "mean": 2.82, "tensor": [[2.44, 0, 0.03], [0, 3.37, 0], [-0.35, 0, 2.64]]}, {"site": "Pb3", "mean": 3.05, "tensor": [[2.98, 0, 0.19], [0, 3.48, 0], [-0.16, 0, 2.69]]}, {"site": "Pb4", "mean": 3.0, "tensor": [[2.82, 0, -0.15], [0, 3.47, 0], [0.26, 0, 2.71]]}, {"site": "Pb5", "mean": 2.55, "tensor": [[2.38, 0.01, -0.07], [-0.02, 2.35, 0.36], [-0.01, 0.26, 2.92]]}, {"site": "La", "mean": 4.08, "tensor": [[4.04, -0.07, 0.02], [-0.04, 4.09, -0.23], [0.01, -0.12, 4.12]]}, {"site": "O1", "mean": -2.68, "tensor": [[-2.21, 0, -0.18], [0, -2.09, 0], [-0.27, 0, -3.75]]}, {"site": "O2", "mean": -2.7, "tensor": [[-2.33, 0, -0.04], [0, -2.11, 0], [0.05, 0, -3.67]]}, {"site": "O3", "mean": -3.01, "tensor": [[-3.03, 0, -0.01], [0, -4.32, 0], [0.02, 0, -1.69]]}, {"site": "O4", "mean": -2.73, "tensor": [[-2.63, -0.41, 0.83], [-0.51, -3.06, 0.48], [0.54, 0.34, -2.5]]}, {"site": "O5", "mean": -2.69, "tensor": [[-2.67, 0.56, -0.76], [0.68, -3.14, 0.46], [-0.53, 0.34, -2.27]]}, {"site": "Cl", "mean": -1.96, "tensor": [[-1.94, 0, 0.13], [0, -2.16, 0], [0.12, 0, -1.79]]}]}, "structure": {"cell": {"a": 18.389, "b": 8.098, "c": 9.378, "beta": 118.43}, "sites": [["Pb", "4i", 0.0487, 0, 0.8219], ["Pb", "4i", 0.2013, 0, 0.2811], ["Pb", "4i", 0.3443, 0, 0.78], ["Pb", "4i", 0.4426, 0, 0.2402], ["Pb", "8j", 0.1275, 0.236, 0.5466], ["La", "4e", 0.25, 0.25, 0], ["O", "4i", 0.1774, 0, 0.0314], ["O", "4i", 0.3326, 0, 0.0062], ["O", "4i", 0.3479, 0, 0.3746], ["O", "8j", 0.1048, 0.2206, 0.7538], ["O", "8j", 0.2427, 0.2821, 0.27], ["Cl", "4g", 0, 0.274, 0]], "relaxed_in": "r²SCAN+rVV10", "starting_structure": "a measured one from the Crystallography Open Database"}, "ground_state": {"method": "r²SCAN+rVV10", "program": "dft", "energy_above_hull_meV_per_atom": 3, "magnetic_order": "none"}, "notes_on_the_results": {"notes": ["Those differ slightly, which adds to the error of any difference between the runs, and can by itself fail a check.", "The field's k-mesh was a little too coarse. So HSE06's response is corrected by two thirds of the change that r²SCAN shows from that mesh to a converged one, since HSE06's electronic permittivity changed by about that share in our tests. Uncorrected, the mean electronic permittivity is 5.03.", "Light that passes straight through the layers has indices of 2.230 and 2.307, which differ by 0.077."]}, "run_times": {"this_property": ["HSE06 single point (30 atoms, 10 k-points): 46 s on 16 vCPUs (Intel Xeon).", "HSE06 DFPT permittivity and Born charges with their ground state (30 atoms, 10 k-points): 29 min on 32 vCPUs (Intel Xeon).", "r²SCAN DFPT permittivity and Born charges with their ground state (30 atoms, 10 k-points): 4.3 min on 16 vCPUs (Intel Xeon).", "r²SCAN DFPT permittivity and Born charges with their ground state (30 atoms, 30 k-points, further k-points of its own for the field's response): 69 s on 16 vCPUs (Intel Xeon).", "Together these used 17 vCPU-hours."]}}